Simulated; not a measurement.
{"formula": "Ta0.75Nb0.25ON", "space_group": "P2_1/c", "property": "random alloy", "of": {"alloy": "Ta1-xNbxON", "x": 0.25}, "method": {"name": "r²SCAN on a special quasirandom cell of 120 atoms, at 0 K and without the entropy of mixing; the gap is HSE06's without spin–orbit coupling, self-consistent on one k-point, plus what a dense mesh adds in the end members, and with degenerate band edges averaged", "program": "The DFT code, and icet 4.0 for the arrangement", "known_error": "In our tests on 25 oxides of early transition metals to which it gave 2 to 4 eV, HSE06 missed the measured gap, mostly an edge of absorption, by 0.4 eV on average, and was usually too wide; in 15 alloys, mostly of tetrahedral semiconductors, its bowing was 0.2 eV off on average."}, "notes": ["The distances are means over each shared site's 7 nearest atoms.", "The formation energy is relative to bcc Ta, bcc Nb, O₂ molecules and N₂ molecules.", "Coordinates of k are in the reciprocal axes of the conventional cell."], "structure": {"cell": {"a": 4.975, "b": 5.036, "c": 5.188, "beta": 99.66}, "sites": [[{"Ta": 0.75, "Nb": 0.25}, "4e", 0.2071, 0.046, 0.2832], ["O", "4e", 0.4382, 0.1751, 0.6524], ["N", "4e", 0.0554, 0.7443, 0.522]], "relaxed_in": "r²SCAN", "starting_structure": "one between the relaxed TaON and NbON, both begun in the structure of TaON, which is a measured one from the Crystallography Open Database"}, "values": {"band_gap_eV": 2.98, "band_gap_with_spin_orbit_eV": 2.97, "gap_type": "indirect", "valence_top_at": "near k = (0, 0.29, 0)", "conduction_bottom_at": "zone-boundary point k = (0.5, 0, 0)", "least_direct_gap_eV": 3.2, "gaps_to_the_conduction_edge_at_other_points_eV": {"Γ": 3.18}, "bowing_at_this_x_eV": 0.38, "end_members_gaps_in_this_structure_eV": {"TaON": 3.15, "NbON": 2.76}, "mixing_energy_meV_per_atom": 0.1, "interaction_parameter_eV_per_shared_site": 0.001, "formation_energy_eV_per_atom": -2.132, "density_g_per_cm3": 9.79, "volume_Å3_per_atom": 10.68, "volume_above_vegards_law_percent": 0.0, "mean_nearest_neighbour_distances_Å": {"Ta–O": 2.07, "Ta–N": 2.1, "Nb–O": 2.09, "Nb–N": 2.1}}, "ground_state": {"method": "r²SCAN", "program": "dft", "energy_above_hull_meV_per_atom": 0}, "notes_on_the_results": {"notes": ["The structure is the supercell's average, in TaON's symmetry, and the atoms lie up to 0.01 Å from its sites. A learned potential took the relaxation's first steps, and DFT finished it."]}, "run_times": {"this_property": ["r²SCAN single point, 3 runs (12 atoms): from 3 s (48 k-points) to 9 s (80 k-points, spin-polarised) on 4 vCPUs, summing to 20 s.", "r²SCAN relaxation (12 atoms, 80 k-points, 8 steps): 11 s on 4 vCPUs (AMD EPYC 9R45).", "r²SCAN single point with band energies, 2 runs (12 atoms, 80 k-points): 6 s (bands at 30 k-points) and 11 s (bands at 162 k-points) on 4 vCPUs (AMD EPYC 9R45).", "r²SCAN+SOC single point with band energies (12 atoms, 48 k-points, bands at 12 k-points): 5 s on 16 vCPUs (AMD EPYC).", "The learned potential PET-MAD, first guess at the structure, which DFT may not use (12 atoms): 11 s on 4 vCPUs (AMD EPYC).", "r²SCAN single point, 4 runs (12 atoms): from 8 s (80 k-points) to 15 s (80 k-points, spin-polarised) on 4 vCPUs (Intel Xeon), summing to 44 s.", "r²SCAN relaxation (12 atoms, 80 k-points, 8 steps): 19 s on 4 vCPUs (Intel Xeon).", "r²SCAN relaxation (120 atoms, 2×2×2 k-mesh, 5 steps): 1.9 min on 16 vCPUs (Intel Xeon).", "r²SCAN single point with band energies, 2 runs: 6 s (12 atoms, 80 k-points, bands at 162 k-points) and 41 s (120 atoms, 1 k-point, bands at 5 k-points) on 16 vCPUs (Intel Xeon).", "r²SCAN single point with band energies, 4 runs (12 atoms): from 4 s (10 k-points, bands at 6 k-points) to 9 s (80 k-points, bands at 29 k-points) on 4 vCPUs (Intel Xeon), summing to 25 s.", "The learned potential PET-MAD, relaxations of the shaken end members, with the choice of their supercell (120 atoms): 55 s on 4 vCPUs (AMD EPYC).", "HSE06 single point with band energies, 4 runs (12 atoms, bands at 6 k-points): from 16 s (80 k-points) to 21 s (10 k-points) on 16 vCPUs (Intel Xeon), summing to 71 s.", "icet and the learned potential PET-MAD, search for a special quasirandom structure, and its relaxation to start DFT from (120 atoms): 68 s on 4 vCPUs (AMD EPYC).", "r²SCAN+SOC single point with band energies, 2 runs (12 atoms, 10 k-points, bands at 6 k-points): 12 s each on 4 vCPUs (Intel Xeon).", "HSE06 single point with unfolded bands (120 atoms, 1 k-point, bands at 5 k-points): 31 min on 16 vCPUs (Intel Xeon).", "Together these used 9.5 vCPU-hours.", "Of these, the runs added for a random alloy's supercell (methods run: r²SCAN, a learned potential, HSE06, r²SCAN+SOC) used 9.5 vCPU-hours.", "A calculation may also rest on runs that weren't added for it.", "Its runs, timed or not, include those on its pure end members."]}}